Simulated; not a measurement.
{"formula": "AgCoInF6", "space_group": "P-31c", "property": "magnetic ground state among collinear orders", "method": {"name": "r²SCAN+U (U = 2.3 eV on Co)", "program": "dft", "known_error": "On oxides and halides with a U in our tests, it told rightly whether a magnet has a net moment or is an antiferromagnet in 158 of 184, missed measured ordered moments by 0.3 μB on average, and gave an order to 10 of 11 that really have none. Its competing phases and elements may have used one too. Put on one zero, their energies agreed within 0.13 meV per atom in nine of ten, but about one magnetic run in fifty ended in another state."}, "notes": ["The moments are spins alone, and a site's is that within a sphere whose radius is about 0.4 of its atom's shortest bond.", "In our tests on five chlorides and bromides, the gap in r²SCAN with a U was up to 1.5 eV too narrow. We have tested no fluoride, whose gap may be several eV too narrow."], "caution": "Some of these results are doubtful; see the notes after them.", "values": {"magnetic_order": "ferromagnetic", "kind_of_order_is_decided_in_this_method": false, "net_moment_μB_per_formula_unit": 3.0, "magnetisation_T": 0.26, "site_moments_μB": {"Co": 2.65}, "list_of_orders": [{"order": "spins opposed in 2/3 of the Co–Co pairs at 5.55 Å and 2/3 at 5.91 Å", "energy_meV_per_magnetic_atom": -0.1}, {"order": "spins opposed in 2/3 of the Co–Co pairs at 5.55 Å and half at 5.91 Å", "energy_meV_per_magnetic_atom": -0.1}, {"order": "spins opposed in 2/3 of the Co–Co pairs at 5.55 Å and 1/3 at 5.91 Å", "energy_meV_per_magnetic_atom": -0.1}, {"order": "spins opposed in none of the Co–Co pairs at 5.55 Å and all at 5.91 Å", "energy_meV_per_magnetic_atom": -0.1}, {"order": "parallel spins", "energy_meV_per_magnetic_atom": 0}]}, "structure": {"cell": {"a": 5.545, "c": 9.928}, "sites": [["Ag", "2b", 0, 0, 0], ["Co", "2c", "1/3", "2/3", 0.25], ["In", "2d", "2/3", "1/3", 0.25], ["F", "12i", 0.0051, 0.3668, 0.1417]], "relaxed_in": "r²SCAN+U (U = 2.3 eV on Co)", "starting_structure": "a calculated one from the Alexandria database"}, "ground_state": {"method": "r²SCAN+U", "program": "dft", "energy_above_hull_meV_per_atom": 43}, "notes_on_the_results": {"notes": ["By their coarse meshes of k-points, the list's energies can be several meV off.", "The lowest orders that were compared lie within 1 meV per magnetic atom of each other, so in this method the crystal would order only below about 10 K, if at all, unless other pairs of spins couple more strongly.", "The magnetic order is undecided, since the lowest states are too close to rank with confidence. One of them has opposed spins and no net moment, and the values are for another.", "No state is clearly lower than this one, of those found from seven collinear starts. The list's distances and energies, per Co, are from rougher runs with fewer k-points, on the structure relaxed from parallel spins. With the two compared states relaxed and with the full k-points, the lowest of them lies 0.1 meV per Co below this state, which is too little to count. In the rougher runs, an opposed order at −0.1 meV per Co has a gap in r²SCAN+U that is 0.06 eV wider than parallel spins'. The list leaves out further states, from 0.0 up.", "The electrons with a U may settle in several states, and this is the lowest that a search found in this cell."]}}